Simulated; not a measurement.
{"formula": "Ca3ZnIn", "space_group": "Cmcm", "property": "electric field gradients and quadrupole couplings", "method": {"name": "r²SCAN", "program": "dft", "known_error": "In our tests on 74 crystals, 83 quadrupole couplings of various elements lay typically 10% from the measured ones, and within 25% four times in five, though small ones can be far off."}, "notes": ["The gradients are for atoms at rest. Vzz is the tensor's principal value of largest size. A coupling is the size of eQVzz/h, for the isotope's tabulated quadrupole moment Q (Stone, IAEA, INDC(NDS)-0833, 2021). A site's number counts its element's sites in the structure's order.", "Spin–orbit coupling is left out, which can move the gradients at and beside In. In our tests it moved some heavy elements' by next to nothing, and Bi's in Bi₂Se₃ by over half."], "caution": "Some of these results are doubtful; see the notes after them.", "values": {"sites": {"Ca1": {"Vzz_1e21_V_per_m2": -0.74, "asymmetry": 0.2, "isotope": "43Ca", "quadrupole_coupling_size_MHz": 0.727, "highest_NQR_line_MHz": 0.155}, "Ca2": {"Vzz_1e21_V_per_m2": 0.14, "asymmetry": 0.11, "isotope": "43Ca", "quadrupole_coupling_size_MHz": 0.137, "highest_NQR_line_MHz": 0.029}, "Ca3": {"Vzz_1e21_V_per_m2": 0.52, "asymmetry": 0.99, "isotope": "43Ca", "quadrupole_coupling_size_MHz": 0.516, "highest_NQR_line_MHz": 0.099}, "Zn": {"Vzz_1e21_V_per_m2": -0.54, "asymmetry": 0.04, "isotope": "67Zn", "quadrupole_coupling_size_MHz": 1.6, "highest_NQR_line_MHz": 0.479}, "In": {"Vzz_1e21_V_per_m2": 2.05, "asymmetry": 0.1, "Vzz_axis": "along b", "isotope": "115In", "quadrupole_coupling_size_MHz": 38.2, "highest_NQR_line_MHz": 6.36}}}, "structure": {"cell": {"a": 5.37, "b": 20.611, "c": 5.375}, "sites": [["Ca", "4c", 0, 0.0722, 0.25], ["Ca", "4c", 0, 0.2496, 0.25], ["Ca", "4c", 0, 0.4269, 0.25], ["Zn", "4c", 0, 0.6575, 0.25], ["In", "4c", 0, 0.8412, 0.25]], "relaxed_in": "r²SCAN", "starting_structure": "a calculated one from the Alexandria database"}, "ground_state": {"method": "r²SCAN", "program": "dft", "energy_above_hull_meV_per_atom": 54, "magnetic_order": "none"}, "notes_on_the_results": {"notes": ["At In, a coarser mesh of k-points changes the gradient by 8%.", "By Löwdin's projections, In's p orbital along the axis of Vzz holds 1.01 electrons, and the two across it 1.01 each on average. These counts move charge from anions to cations, so they compare only between sites with like neighbours, and to about 0.03 electron. In our tests an imbalance of under 0.2 electron followed the gradient poorly.", "At Ca1, Ca2, Ca3 and Zn, a coarser mesh of k-points may change the gradient by up to a quarter, or by 0.04 × 10²¹ V/m² where it is small.", "Where the asymmetry is near 1, Vzz's sign and axis say little."]}, "run_times": {"this_property": ["r²SCAN single point with electric field gradients, 2 runs (10 atoms): 13 s (672 k-points) and 17 s (1,350 k-points) on 16 vCPUs (AMD EPYC).", "r²SCAN single point (10 atoms, 320 k-points): 26 s on 4 vCPUs (AMD EPYC).", "Together these used 9.7 vCPU-minutes."]}}